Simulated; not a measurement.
{"formula": "SiC", "space_group": "F-43m", "property": "a dopant's or impurity's charge states, levels and formation energy", "of": {"defect": "interstitial Ag"}, "series": ["Guests between the atoms in SiC (F-43m)", "Ag between the atoms in different crystals"], "results": {"r²SCAN": {"method": {"name": "r²SCAN supercell at one k-point, searched from several starting structures in PBEsol, corrected for its size, and set against HSE06's band edges, with the energies of the states that are stable or nearly so from a larger supercell of 144 atoms", "program": "VASP 6.6.1 for the supercells and the alignment of the band edges, and our DFT code for the host's permittivities, gap in HSE06 and competing phases, with our own scripts for the search, the relaxations and the size correction", "known_error": "As it's run here, against 10 measured levels of interstitials (all in Si or Ge), this method was 0.08 eV off on average, or 7% of the gap (18% at worst), where guessing mid-gap is 27% off. Any that it didn't find in the gap (2) count as at its edge. That passed our mark. As it's run here, against 33 measured levels of 4d and 5d metals on a site (21 in Si or Ge), this method was 0.18 eV off on average, or 14% of the gap (35% at worst), and mostly too high, where guessing mid-gap is 26% off. Any that it didn't find in the gap (5) count as at its edge. That passed our mark. The tests of the method as it's run here weren't blind: the calculation, and our rules for which values count, were refined after results on those cases had been seen, though nothing was fitted to them. Formation energies were checked only for 8 interstitial 3d metals in Si, and were 0.43 eV (16%) from measured ones on average, and mostly too low.", "formation_energies": "They are VASP's, all lowered by 0.04 eV, which is our DFT code's difference from it on single points at a charge of +1, each with its own elements. That is because VASP's PAW files here are lighter."}, "values": {"host_band_gap_in_HSE06_eV": 2.23, "stable_charges": [1, 0], "further_charges_may_be_stable": true, "transition_levels": [{"charges": "+1/0", "rests_on": "a hydrogen-like model with r²SCAN's band mass", "above_valence_band_eV": 2.19, "below_conduction_band_eV": 0.04, "kind": "shallow donor"}], "formation_energy_with_fermi_level_at_valence_band_top_eV": {"+1": 8.39, "0": 10.58}, "formation_energy_with_fermi_level_in_mid_gap_eV": 9.51, "growth_for_these_energies": {"favours_the_defect": "most", "chemical_potentials_from_elements_at_0_K_eV": {"Ag": 0.0}, "in_equilibrium_with": ["elemental Ag"]}}, "bader_charges": {"method": "Bader's partition of r²SCAN's density in our DFT code, on VASP's structures and spins, in units of e. They are usually much smaller than formal charges.", "by_the_cell's_charge": {"+2": {"guest": -0.03, "nearest_neighbours": [{"element": "Si", "count": 3, "mean_charge": 2.8, "in_the_perfect_crystal": 2.89}, {"element": "C", "count": 4, "mean_charge": -2.52, "in_the_perfect_crystal": -2.89}]}, "+1": {"guest": 0.0, "nearest_neighbours": [{"element": "Si", "count": 6, "mean_charge": 2.79, "in_the_perfect_crystal": 2.89}, {"element": "C", "count": 4, "mean_charge": -2.6, "in_the_perfect_crystal": -2.89}]}}}, "second_code": {"method": "Our DFT code repeated the stable states in r²SCAN as single points on VASP's structures and spins, with its own PAW files and its own energies of the elements. It then searched each for a lower electronic state, with the spin free and the atoms held. The structures, the band edges, any change in a larger supercell and any hydrogen-like estimate are taken from the first calculation, so those aren't checked.", "formation_energy_from_the_elements_in_mid_gap": {"VASP_eV": 9.55, "dft_eV": 9.51, "difference_as_percent": -0.5}, "search_by_charge": {"+2": "It found no state more than 0.05 eV lower.", "+1": "It found no state more than 0.05 eV lower."}}}, "HSE06": {"method": {"name": "HSE06 supercell at one k-point, with the atoms relaxed from where r²SCAN left them after a search in PBEsol, and corrected for its size, with r²SCAN's changes of energy in a larger supercell of 144 atoms", "program": "Our DFT code, after the semilocal runs in VASP 6.6.1, with our own scripts for the search, the relaxations and the size correction", "known_error": "As it's run here, against 9 measured levels of interstitials (all in Si or Ge), this method was 0.13 eV off on average, or 12% of the gap (28% at worst), where guessing mid-gap is 26% off. Any that it didn't find in the gap (2) count as at its edge. That missed our pass mark, since it lacked over a fifth of the levels. It gave no value for 1 more. As it's run here, against 33 measured levels of 4d and 5d metals on a site (21 in Si or Ge), this method was 0.12 eV off on average, or 10% of the gap (32% at worst), and mostly too high, where guessing mid-gap is 26% off. Any that it didn't find in the gap (6) count as at its edge. That passed our mark. The tests of the method as it's run here weren't blind: the calculation, and our rules for which values count, were refined after results on those cases had been seen, though nothing was fitted to them."}, "values": {"host_band_gap_eV": 2.23, "stable_charges": [1, 0], "further_charges_may_be_stable": true, "transition_levels": [{"charges": "+1/0", "rests_on": "a hydrogen-like model with r²SCAN's band mass", "above_valence_band_eV": 2.19, "below_conduction_band_eV": 0.04, "kind": "shallow donor"}]}}, "DD-RSH-CAM": {"method": {"name": "DD-RSH-CAM supercell at one k-point, with the atoms relaxed from where r²SCAN left them after a search in PBEsol, and corrected for its size, with r²SCAN's changes of energy in a larger supercell of 144 atoms", "program": "Our DFT code, after the semilocal runs in VASP 6.6.1, with our own scripts for the search, the relaxations and the size correction", "known_error": "As it's run here, against 9 measured levels of interstitials (all in Si or Ge), this method was 0.23 eV off on average, or 20% of the gap (54% at worst), and mostly too high, where guessing mid-gap is 26% off. Any that it didn't find in the gap (2) count as at its edge. That missed our pass mark, since it lacked over a fifth of the levels. It gave no value for 1 more. As it's run here, against 31 measured levels of 4d and 5d metals on a site (21 in Si or Ge), this method was 0.17 eV off on average, or 13% of the gap (32% at worst), and mostly too high, where guessing mid-gap is 25% off. Any that it didn't find in the gap (6) count as at its edge. That passed our mark. It gave no value for 2 more. The tests of the method as it's run here weren't blind: the calculation, and our rules for which values count, were refined after results on those cases had been seen, though nothing was fitted to them."}, "values": {"host_band_gap_eV": 2.44, "stable_charges": [1, 0], "further_charges_may_be_stable": true, "transition_levels": [{"charges": "+1/0", "rests_on": "a hydrogen-like model with r²SCAN's band mass", "above_valence_band_eV": 2.4, "below_conduction_band_eV": 0.04, "kind": "shallow donor"}]}}}, "formation_energy_from_the_elements_in_mid_gap": {"about": "The guest comes from its element at 0 K, and any atom that it replaces returns to its own, so no compound limits their chemical potentials. The Fermi level is in the middle of HSE06's gap, and each method has its own lowest charge there. The elements have r²SCAN's structures and magnetic orders in each method, but for weak moments and moves worth under 0.05 eV, and any change that r²SCAN found in a larger supercell is added in each. Unless it's noted otherwise, the r²SCAN and rev-vdW-DF2 values are VASP's, shifted by our DFT code's difference from it on single points in r²SCAN. The HSE06 value comes from the same code and supercells as its levels, with no dispersion forces. The rev-vdW-DF2 value comes from single points in VASP on r²SCAN's structures and spins, at each charge within 0.5 eV of the lowest in r²SCAN. HSE06's and rev-vdW-DF2's formation energies haven't been checked against measurements.", "r²SCAN": {"program": "VASP, shifted towards our DFT code", "charge": 1, "energy_eV": 9.51}, "HSE06": {"program": "our DFT code", "charge": 1, "energy_eV": 9.44, "by_charge_with_fermi_level_at_valence_band_top_eV": {"+1": 8.32}}, "rev-vdW-DF2": {"program": "VASP, shifted towards our DFT code", "charge": 1, "energy_eV": 9.29}, "agreement": {"on_the_sign": "they agree", "spread_eV": 0.22, "spread_as_percent_of_the_mean_size": 2}}, "explaining_quantities": {"about": "These are for the first supercell, and the charges that came out stable, except those whose energy is only an estimate. Each functional relaxes from the last one's structure, and stops once it's predicted to gain under 8 meV more (16 in r²SCAN, after its first step), so distances may be a few hundredths of an Å off its own minimum, or still the last one's. One k-point can split bonds that should be equal, by as much as 6% for a soft centre in a narrow gap, and so a splitting of that size doesn't show a real distortion. A guest's move off its site may be false too. Orbitals are Kohn–Sham ones at the supercell's one k-point, which misses the band edges, and count from that functional's own valence-band top with no correction for the cell's charge, so they aren't transition levels. The nearest atoms needn't all be bonded.", "host_band_edges_on_r²SCAN's_structure_with_the_mean_potentials_aligned": {"r²SCAN": {"valence_band_top_eV": 0.0, "conduction_band_bottom_eV": 1.72}, "HSE06": {"valence_band_top_eV": -0.49, "conduction_band_bottom_eV": 1.74}}, "host_static_permittivity_in_r²SCAN_principal_values": [9.9, 9.9, 9.9], "r²SCAN": {"moments_and_shares": "within VASP's atomic spheres", "by_charge": {"+2": {"is_settled": false, "nearest_atoms_Å": {"C": [2.02, 2.24, 2.25], "Si": [2.19, 2.36, 2.37, 2.46, 2.46]}, "largest_move_of_a_host_atom_Å": 0.58, "the_cell's_moment_μB": 1, "moment_on_the_guest_μB": 0.07, "highest_filled_orbital": {"eV": 0.0, "percent_on_the_guest": 9}, "lowest_empty_orbital": {"eV": 0.73, "percent_on_the_guest": 17}}, "+1": {"no_atom_moved_in_this_functional": true, "nearest_atoms_Å": {"C": [2.06, 2.06, 2.06, 2.06], "Si": [2.35, 2.35, 2.36, 2.36, 2.36, 2.36]}, "largest_move_of_a_host_atom_Å": 0.18, "the_cell's_moment_μB": 0, "highest_filled_orbital": {"eV": -0.04, "percent_on_the_guest": 6}, "lowest_empty_orbital": {"eV": 2.45, "percent_on_the_guest": 9}}}}, "HSE06": {"moments_and_shares": "Hirshfeld's and Voronoi's, in our DFT code", "by_charge": {"+2": {"is_settled": false, "nearest_atoms_Å": {"C": [2.02, 2.23, 2.24], "Si": [2.21, 2.36, 2.37, 2.46, 2.46]}, "largest_move_of_a_host_atom_Å": 0.58, "the_cell's_moment_μB": 1, "moment_on_the_guest_μB": 0.08, "highest_filled_orbital": {"eV": 0.0, "percent_on_the_guest": 4}, "lowest_empty_orbital": {"eV": 1.28, "percent_on_the_guest": 8}}, "+1": {"no_atom_moved_in_this_functional": true, "nearest_atoms_Å": {"C": [2.06, 2.06, 2.06, 2.06], "Si": [2.35, 2.35, 2.36, 2.36, 2.36, 2.36]}, "largest_move_of_a_host_atom_Å": 0.18, "the_cell's_moment_μB": 0, "highest_filled_orbital": {"eV": -0.06, "percent_on_the_guest": 3}, "lowest_empty_orbital": {"eV": 2.97, "percent_on_the_guest": 2}}}}, "DD-RSH-CAM": {"moments_and_shares": "Hirshfeld's and Voronoi's, in our DFT code", "by_charge": {"+2": {"is_settled": false, "nearest_atoms_Å": {"C": [2.02, 2.24, 2.24], "Si": [2.21, 2.36, 2.37, 2.46, 2.47]}, "largest_move_of_a_host_atom_Å": 0.59, "the_cell's_moment_μB": 1, "moment_on_the_guest_μB": 0.08, "highest_filled_orbital": {"eV": -0.01, "percent_on_the_guest": 4}, "lowest_empty_orbital": {"eV": 1.62, "percent_on_the_guest": 8}}, "+1": {"no_atom_moved_in_this_functional": true, "nearest_atoms_Å": {"C": [2.06, 2.06, 2.06, 2.06], "Si": [2.35, 2.35, 2.36, 2.36, 2.36, 2.36]}, "largest_move_of_a_host_atom_Å": 0.18, "the_cell's_moment_μB": 0, "highest_filled_orbital": {"eV": -0.07, "percent_on_the_guest": 3}, "lowest_empty_orbital": {"eV": 3.2, "percent_on_the_guest": 2}}}}}, "structure": {"host": {"relaxed_in": "r²SCAN", "relaxed_by": "our DFT code", "cell": {"a": 4.357}, "sites": [["Si", "4a", 0, 0, 0], ["C", "4c", 0.25, 0.25, 0.25]], "starting_structure": "a measured one from the Crystallography Open Database"}, "defect_in_r²SCAN": {"supercell_vectors_Å": [[0.0, -4.357, 8.713], [8.713, 0.0, 4.357], [-4.357, 8.713, 0.0]], "the_16_nearest_atoms_from_the_guest_by_charge_Å": {"+2, not settled": [["C", 1.38, -0.4, 1.38], ["C", -1.36, -0.69, -1.34], ["Si", -0.37, -2.13, -0.36], ["C", 1.03, 1.59, -1.21], ["C", -1.2, 1.59, 1.04], ["Si", 2.3, 0.52, -0.07], ["Si", -0.06, 0.52, 2.31], ["Si", -2.41, 0.47, -0.08], ["Si", -0.11, 0.46, -2.42], ["Si", -0.09, 2.71, -0.09], ["C", 1.01, -2.88, -1.23], ["C", -1.23, -2.88, 1.02], ["C", 3.19, -0.65, -1.18], ["C", -1.17, -0.64, 3.21], ["Si", 2.08, -1.72, -2.27], ["Si", -2.26, -1.72, 2.1]], "+1": [["C", -1.2, -1.19, -1.19], ["C", 1.2, 1.19, -1.19], ["C", -1.18, 1.2, 1.19], ["C", 1.19, -1.19, 1.19], ["Si", -2.35, 0.01, 0.0], ["Si", -0.01, -0.01, -2.35], ["Si", 0.0, -2.36, 0.01], ["Si", 0.01, 2.36, 0.0], ["Si", 2.36, 0.0, -0.01], ["Si", 0.0, 0.01, 2.36], ["C", -3.3, -1.11, 1.12], ["C", 1.11, -1.12, -3.3], ["C", 1.11, -3.3, -1.11], ["C", -1.11, -1.1, 3.3], ["C", -1.12, 1.11, -3.3], ["C", -1.1, 3.3, -1.12]]}}}, "notes": {"on all the methods": ["Charges from +3 to −1 were calculated, in a supercell of 72 atoms whose images lie 9.7 Å apart. There, at one mean-value k-point, away from Γ, VASP relaxed 43 defect structures with PBEsol, and then, with r²SCAN, the best at each charge that the defect held. A relaxation stops, often at its first step in the second functional, once it is predicted to gain under 4 meV more in the first or 8 meV in the second (16 after its first step), and that gain is counted. One that runs out of steps may have up to 50 meV left. The size correction (after Kumagai and Oba) uses a static permittivity of 9.9. Of the structures in PBEsol, 24 began from random places, at charges of +2 and +1. Where PBEsol left other forms near the best there, the lowest few were relaxed in r²SCAN too. Last, three in PBEsol began from the best structure of a nearby charge. That stage found no clearly lower state that is counted.", "Only its likeliest places and some random ones were calculated, so a lower one may have been missed.", "A guest that takes a host atom's site, and leaves that atom between the others, can count as this defect too, but the search often misses such forms. The values aren't compared with those of the two as separate defects, which may cost less.", "Only the nearest neighbours are listed, so longer bonds may be left out.", "Every value leaves out spin–orbit coupling, which in r²SCAN hardly changes the host's gap.", "The host was relaxed with its symmetry kept. On a coarser k-mesh that both codes took, VASP's gap with the supercell's PAW files differs from our DFT code's in HSE06 by +0.004 eV (+0.2%), and in DD-RSH-CAM by +0.025 eV (+1.0%).", "DD-RSH-CAM's share of exact exchange comes from the electronic permittivity in r²SCAN, and wasn't made self-consistent. Fitted to the screening in the random-phase approximation on r²SCAN's bands, its inverse range is 1.45 Å⁻¹.", "The search can still miss a lower structure. In 91 settled defects of a random sample, twelve further random starting structures at each charge that they held lowered the least energy at some Fermi level by over 0.1 eV in 11, in r²SCAN's first supercell. The median of those falls was 0.4 eV (17% of the gap), and the largest 1.9 eV. Counting unstable charges too, 27 of 424 states fell by over 0.1 eV. This record's values include no such further random structures.", "To scale any error here, 0.1 eV is 4.5% of this crystal's gap in HSE06. The tests and other runs of ours that the methods' notes cite mostly used earlier builds of the programs."], "on r²SCAN": ["Aligned by the mean electrostatic potential, HSE06's valence-band top lies 0.49 eV below r²SCAN's, and its conduction-band bottom 0.01 eV above r²SCAN's, whose gap is 1.72 eV with the supercell's settings. Unless it is said below, a deep level stays put while those edges move, so its depth changes by that edge's shift.", "With r²SCAN, VASP also relaxed the states that are stable or nearly so in a larger supercell, of 144 atoms whose images lie 12.7 Å apart, and corrected them likewise. That changed their energies by −0.10 eV at +2 and −0.07 eV at +1. The results include those changes, while the structures and the relaxation that follows a capture are the first cell's. Any other charge takes the change of the nearest one that was repeated. Counting from the valence-band top, the first cell alone gave (+2/+1) at 0.40 eV; (+1/0) shallow, about 0.041 eV from the conduction-band bottom by a hydrogen-like model. Not all of that is settled.", "The level (+1/0) is shallow: no deeper state of its electron was found by a search that began in PBEsol, and a hydrogen-like model with a calculated band mass of 0.29 free-electron masses binds it by roughly 0.041 eV.", "At a charge of +1, it has 4 C at 2.06 Å and 6 Si at 2.36 Å.", "The following capture's numbers are only for information, and aren't settled, since the energy of one of its two charges isn't. At a charge of +2 the defect can capture an electron from the conduction-band bottom, which frees 1.80 eV. The atoms then move, by 5.7 amu^½ Å in mass-weighted distance, and give 0.38 eV to phonons, so the emission peaks at 1.42 eV. Of that relaxation, 0.10 eV is the correction for the cell's size, mostly for the ions' polarisation beyond it. The motion and its forces are only those within the cell. By the forces that set off that motion, the phonons' mean energy is 68 meV, and so the Huang–Rhys factor is 5.6. That makes the band 0.38 eV wide at half its height in the cold, and 0.41 eV at 300 K. The two states' parabolas cross 1.3 eV up, which is the classical barrier to capture without light. Any error in HSE06's gap passes into these energies.", "Where Ag has a partly filled d or f shell, its levels are less sure, since r²SCAN misplaces such a shell.", "At a charge of +2 the last hole lies on the host, is repelled by the defect, and is bound by less than the valence-band top moves from r²SCAN to HSE06, so that charge isn't counted. Whether a charge more positive than +1 is stable isn't known, since that turns on an energy that this method can't give.", "These numbers aren't settled, and are only for information. With the Fermi level at the valence-band top, the formation energy came out at 9.21 eV at a charge of +3 and 7.97 eV at +2. Counted from the valence-band top, the runs put the level (+2/+1) at 0.42 eV.", "The chemical potentials rest on energies at 0 K in r²SCAN, by our DFT code, of the elements, the host and any competing phases, each relaxed within its symmetry and searched for lower magnetic states in small cells. Those phases were picked from lists of known and predicted crystals by earlier calculations and learned potentials' estimates, so one may have been missed. Unmeasured cells that seem to be only the host with a little of the guest weren't counted."], "on HSE06": ["Our DFT code then relaxed the perfect cell and four of the defect's structures in HSE06, on the same lattice. The perfect cell's atoms hardly moved. The valence-band top is the perfect cell's highest level, moved by HSE06's step from its k-point to the true top, and the gap of 2.2 eV is HSE06's by our DFT code.", "A charge of +2 isn't counted, since in r²SCAN the last carrier at +2 lies on the host, and is repelled by the defect.", "At each structure's end our DFT code searched for a lower electronic state, with the net spin free. The atoms were held in that search, so it can miss a state that is lower only once they have moved. For the states that count it found none more than 0.03 eV lower.", "With r²SCAN, VASP also relaxed the states that are stable or nearly so in a larger supercell, of 144 atoms whose images lie 12.7 Å apart, and corrected them likewise. That changed their energies by −0.10 eV at +2 and −0.07 eV at +1. HSE06 wasn't run in that cell, and its energies at those charges are given the same changes. Any other charge takes the change of the nearest one that was repeated.", "As the Fermi level rises through the gap, the defect's charge seems to go from +2 to +1, then 0. (+2/+1) isn't settled, and came out 0.15 eV above the valence-band top and 2.07 eV below the conduction-band bottom. (+1/0) is shallow: no deeper state of its electron was found, and a hydrogen-like model with a calculated band mass of 0.29 free-electron masses binds it by roughly 0.041 eV. No negative state was found to be stable in the gap.", "Counting from the valence-band top, the study from r²SCAN's energies, in the same gap, has (+2/+1) at 0.42 eV; (+1/0) shallow, about 0.041 eV from the conduction-band bottom by a hydrogen-like model. Not all of that study's levels are settled.", "At a charge of +1, it has 4 C at 2.06 Å and 6 Si at 2.36 Å.", "In HSE06 some of the charge is in a band at a charge of 0, so that state is left out.", "The defect's own relaxation in HSE06 gained 0.03 eV at +3, 0.01 eV at +2 and 0.00 eV at +1.", "The following capture's numbers are only for information, and aren't settled, since one of its two states isn't counted as stable. At a charge of +2 the defect can capture an electron from the conduction-band bottom, which frees 2.07 eV. The atoms then move, by 5.7 amu^½ Å in mass-weighted distance, and give 0.49 eV to phonons, so the emission peaks at 1.59 eV. Of that relaxation, 0.10 eV is the correction for the cell's size, mostly for the ions' polarisation beyond it. The motion and its forces are only those within the cell. By the forces that set off that motion, the phonons' mean energy is 63 meV, and so the Huang–Rhys factor is 7.7. That makes the band 0.41 eV wide at half its height in the cold, and 0.45 eV at 300 K. The two states' parabolas cross 1.3 eV up, which is the classical barrier to capture without light. Any error in HSE06's gap passes into these energies.", "Where Ag has a partly filled d or f shell, its levels are less sure, since its starting structures and spins come from semilocal functionals, and a hybrid too can misplace such a shell. That near the valence-band top, and at so high a charge, (+2/+1) may not lie in the gap at all, given the error of the correction for the cell's size.", "These further numbers aren't settled. A state at a charge of 0 isn't counted, since some of the charge is in a band. If it is counted, then by HSE06's own states, at +3, +2, +1 and 0, (+1/0) lies 0.42 eV inside the conduction band. The energy of so spread an electron depends on the cell. At its one k-point, the perfect crystal's lowest empty level lies 0.73 eV above the conduction-band bottom, and the electron gains up to 0.18 eV by exchange with itself.", "A shallow level's depth isn't the hybrid's own, since the model takes the mass and permittivity that the study in r²SCAN used.", "The search can miss holes that are trapped on separate anions, and the hybrid was given a further start for them only where its notes say so, on one choice of atoms. So a state with several holes may lie lower than any here, by some tenths of an eV or more, which would move or add levels on the valence band's side."], "on DD-RSH-CAM": ["Our DFT code then relaxed the perfect cell and four of the defect's structures in DD-RSH-CAM, on the same lattice. The perfect cell's atoms hardly moved. The valence-band top is the perfect cell's highest level, moved by DD-RSH-CAM's step from its k-point to the true top, and the gap of 2.4 eV is DD-RSH-CAM's by our DFT code. DD-RSH-CAM's share of exact exchange falls from 100% at short range to 15% at long range, which is the inverse of the crystal's electronic permittivity, and is half way between at 0.3 Å.", "A charge of +2 isn't counted, since in r²SCAN the last carrier at +2 lies on the host, and is repelled by the defect.", "At each structure's end our DFT code searched for a lower electronic state, with the net spin free. The atoms were held in that search, so it can miss a state that is lower only once they have moved. For the states that count it found none more than 0.03 eV lower.", "With r²SCAN, VASP also relaxed the states that are stable or nearly so in a larger supercell, of 144 atoms whose images lie 12.7 Å apart, and corrected them likewise. That changed their energies by −0.10 eV at +2 and −0.07 eV at +1. DD-RSH-CAM wasn't run in that cell, and its energies at those charges are given the same changes. Any other charge takes the change of the nearest one that was repeated.", "As the Fermi level rises through the gap, the defect's charge seems to go from +2 to +1, then 0. (+2/+1) isn't settled, and came out 0.35 eV above the valence-band top and 2.09 eV below the conduction-band bottom. (+1/0) is shallow: no deeper state of its electron was found, and a hydrogen-like model with a calculated band mass of 0.29 free-electron masses binds it by roughly 0.041 eV. No negative state was found to be stable in the gap.", "Counting from the valence-band top, the study from r²SCAN's energies, in HSE06's gap of 2.2 eV, has (+2/+1) at 0.42 eV; (+1/0) shallow, about 0.041 eV from the conduction-band bottom by a hydrogen-like model. That puts (+2/+1) 1.80 eV below HSE06's conduction-band bottom. Not all of that study's levels are settled.", "At a charge of +1, it has 4 C at 2.06 Å and 6 Si at 2.36 Å.", "In DD-RSH-CAM some of the charge is in a band at a charge of 0, so that state is left out.", "The defect's own relaxation in DD-RSH-CAM gained 0.03 eV at +3, 0.01 eV at +2 and 0.00 eV at +1.", "The following capture's numbers are only for information, and aren't settled, since one of its two states isn't counted as stable. At a charge of +2 the defect can capture an electron from the conduction-band bottom, which frees 2.09 eV. The atoms then move, by 5.9 amu^½ Å in mass-weighted distance, and give 0.47 eV to phonons, so the emission peaks at 1.63 eV. Of that relaxation, 0.10 eV is the correction for the cell's size, mostly for the ions' polarisation beyond it. The motion and its forces are only those within the cell. By the forces that set off that motion, the phonons' mean energy is 65 meV, and so the Huang–Rhys factor is 7.2. That makes the band 0.41 eV wide at half its height in the cold, and 0.45 eV at 300 K. The two states' parabolas cross 1.4 eV up, which is the classical barrier to capture without light. Any error in DD-RSH-CAM's gap passes into these energies.", "Where Ag has a partly filled d or f shell, its levels are less sure, since its starting structures and spins come from semilocal functionals, and a hybrid too can misplace such a shell.", "These further numbers aren't settled. A state at a charge of 0 isn't counted, since some of the charge is in a band. If it is counted, then by DD-RSH-CAM's own states, at +3, +2, +1 and 0, (+1/0) lies 0.27 eV inside the conduction band. The energy of so spread an electron depends on the cell. At its one k-point, the perfect crystal's lowest empty level lies 0.74 eV above the conduction-band bottom, and the electron gains up to 0.31 eV by exchange with itself.", "A shallow level's depth isn't the hybrid's own, since the model takes the mass and permittivity that the study in r²SCAN used.", "The search can miss holes that are trapped on separate anions, and the hybrid was given a further start for them only where its notes say so, on one choice of atoms. So a state with several holes may lie lower than any here, by some tenths of an eV or more, which would move or add levels on the valence band's side."]}, "run_times": ["HSE06 single point, with a search for lower states, in our DFT code (72 atoms): 85 s on 8 vCPUs (AMD EPYC).", "HSE06 relaxation, with a search for lower states, in our DFT code (72 atoms): 34 s on 8 vCPUs (AMD EPYC).", "HSE06 band edges of the host in our DFT code (2 atoms): 5 s on 16 vCPUs (AMD EPYC).", "HSE06 relaxation, with a search for lower states, in our DFT code, 4 runs (73 atoms): 14 to 21 s each on one H200.", "DD-RSH-CAM single point, with a search for lower states, in our DFT code (72 atoms): 107 s on 8 vCPUs (AMD EPYC).", "DD-RSH-CAM relaxation, with a search for lower states, in our DFT code (72 atoms): 48 s on 8 vCPUs (AMD EPYC).", "DD-RSH-CAM band edges of the host in our DFT code (2 atoms): 7 s on 16 vCPUs (AMD EPYC).", "DD-RSH-CAM relaxation, with a search for lower states, in our DFT code, 4 runs (73 atoms): 22 to 43 s each on one H200.", "HSE06 single point, with a search for lower states, in our DFT code (73 atoms): 13 s on one H200.", "DD-RSH-CAM single point, with a search for lower states, in our DFT code (73 atoms): 10 s on one H200.", "HSE06 single point of a reference in our DFT code (1 atoms): 13 s on 8 vCPUs (AMD EPYC).", "r²SCAN single point, with a search for lower states, in our DFT code, 3 runs (72 to 73 atoms): 24 to 32 s each on 8 vCPUs (AMD EPYC).", "r²SCAN single point of a reference in our DFT code (1 atoms): 5 s on 8 vCPUs (AMD EPYC).", "G₀W₀ of the host in our DFT code (2 atoms): 6 s on 16 vCPUs (AMD EPYC).", "G₀W₀ of a doped supercell in our DFT code (73 atoms): 29 s on 16 vCPUs (Intel Xeon)."]}